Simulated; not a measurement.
{"subject": "A step of wet etching: the Si–Si bond of SiHF–Si on an edge of a ten-atom cage cut from silicon and capped with H, as on a (100) face, attacked in water by F⁻, with 3 further water molecules", "context": "The cluster is a free molecule that stands for one site of silicon, with no lattice to hold it. The etchant is met in ammonium fluoride and buffered HF. Clusters and etchants are crossed systematically, so this needn't be a workable etch, and one step's rate isn't a film's etch rate.", "cluster_smiles": "F[SiH:1]1[SiH]2[SiH2][SiH]3[SiH2][SiH]([SiH2]2)[SiH2][SiH:2]1[SiH2]3", "etchant_smiles": "[F-:3]", "numbered_atoms": "1 is the centre, 2 leaves it, and 3 or an atom like it attacks. Protons on N, O, S and halogens are free to move, so the names are of the starting forms.", "total_charge": -1, "method": {"search": "A learned potential (OrbMol-v2), with a correction for the solvent that we fitted to DFT, searched at random for the complexes, intermediates and saddles, with protons passing directly or by way of the other molecules. It kept only paths on which the named etchant breaks the named bond, though a water may bind the centre too, and which leave the cluster's other bonds whole. So an attack by another of the molecules, on another bond or on a capping group may be faster. Most of that search ran on a quicker network that we taught to copy the potential, which then refined the lowest. All structures are closed shells, so no path by way of radicals, or of the solid's own electrons and holes, was searched.", "structures_and_vibrations": "B3LYP-D4 in PySCF, in a C-PCM continuum of water with SMD's radii (but at least 2 Å for metals), then converged the lowest candidates, followed each saddle downhill to both its ends by relaxations in short steps, and gave the vibrations, by differences of its forces. Its basis is def2-SVP on H to F, and def2-TZVP on heavier atoms without the main groups' f functions, with diffuse functions on N, chalcogens and halogens. Every structure, vibration and energy here is from DFT or beyond. ", "energies": "Final energies are single points by PySCF, in the def2-TZVPD basis with density fitting, in SMD's continuum of water at 25 °C, with SMD18's radii for Br and I and at least 2 Å for each metal. Elements past Kr have def2's scalar-relativistic core potentials, and there is no other relativity, no spin–orbit coupling and no counterpoise correction. The second continuum is C-PCM, with 1.2 times the van der Waals radii (1.32 Å for H, and at least 2.4 Å for metals) and no surface tensions. The values in a vacuum are on the same structures. There most ions with two or more negative charges don't bind their last electrons, which only the basis holds in. CCSD(T) is a composite estimate of its basis limit in a vacuum, with ωB97M-V's solvation energy added: Hartree–Fock in quadruple zeta, MP2's correlation extrapolated from triple and quadruple zeta (both by PySCF), and Psi4's DLPNO-CCSD(T) less its local MP2 in triple zeta, with its normal cut-offs, but for a tight one on pairs and looser ones on triples. The bases are jun-cc-pV(n+d)Z for H, B to F and Al to Cl, cc-pwCVnZ for the d block, and aug-cc-pwCVnZ less its highest diffuse shell for the heavier p block, with core potentials from Cu on. The d block's outer cores and the heavier p block's d shells are correlated, and other cores are frozen. On 14 small reactions of ours, the local approximation was 0.014 eV (0.6% of their mean size) from canonical CCSD(T) on average, and at most 0.04 eV (3%), and bound every complex a little too weakly.", "charges_and_bond_orders": "Charges, Wiberg's bond orders (both in intrinsic atomic orbitals) and frontier levels are ωB97M-V's in SMD. Atoms are numbered by their lines in that point's own structure, and angles are in degrees.", "free_energies": "A free energy adds to each method's energy the zero-point and thermal terms of a rigid rotor and harmonic oscillator, with Grimme's free-rotor entropy for soft modes, at 1 mol/L. Each state is the lowest arrangement that was found for it, with no symmetry number or entropy of conformers, so values are for one bond. Changes of conformer and of hydrogen bonds, the moves of protons away from an intermediate's centre or within the reactants' and products' complexes, and a metal's uptake of water are all taken to be fast.", "barriers_and_rates": "The barrier is the largest rise in free energy along the path, from the separate reactants, their complex, or any intermediate that is reached before that rise's top. B3LYP-D4, with estimated thermal terms, judges which minima off the path are so reached. But where such a minimum seemed deep enough to raise the barrier, and its way in lay within about 30 kJ/mol of that top, ωB97M-V at 25 °C settles it for all methods. Every method's barrier is along the path that is lowest by ωB97M-V, which needn't be its own lowest. Rates are Eyring's, with no tunnelling or recrossing. The continuum is that of pure water at 25 °C at every temperature, which is a rough stand-in for a hot or concentrated bath, and its own entropy is counted in the energy. Bringing molecules together costs a gas's entropy here, so a barrier from the separate reactants probably grows too fast with temperature, by roughly 15 kJ/mol in 100 K, and these rates give no reliable activation energy."}, "known_errors": "These calculations missed their check against measurements, in every method. On 31 measured rates of molecules in water, ωB97M-V's barriers are 13 kJ/mol (17%) off on average, which is over a hundredfold in rate. It orders 49 of 53 clearly different pairs of molecules' rates rightly, but its differences are about as far off as the measured ones are large. Against 19 etch rates of Si, Ge and their compounds, each taken as one site's barrier, it's 27 kJ/mol (30%) off, and orders only 16 of 21 clear pairs rightly, so it doesn't predict selectivities. Its 22 activation energies are 30 kJ/mol (51%) too low on average. No molecule tested an oxidation, fluoride's attack on Si, or any bond of Si or Ge but Si–O, and nothing tested HfO₂, ZrO₂, a low-k film or any III–V compound but AlN. For Si–Si and Si–H bonds, ωB97M-V's barriers are 4 kJ/mol (5%) off on average against five etch rates of silicon, in baths with no oxidant. In our own tests, three new searches in place of the one, with an earlier and less thorough way of following them up, moved 102 barriers by 4 kJ/mol (6%) on average, 13 of them by over 10, and by at most 26. Converging and vibrating the structures again in a triple-zeta basis on every atom moved 21 smaller cases' barriers by 1.2 kJ/mol (1.4%) on average, and by at most 4. The forces leave out the grid's response. Adding it, on a finer grid, moved 34 structures' free energies by 0.3 kJ/mol on average (0.4% of a typical barrier), and by at most 3.", "separate_reactants": {"about": "The zero of every level is the cluster alone at 1 mol/L, and the etchant together with its waters at 1 mol/L, each in the continuum.", "cluster": {"centre": "Si2", "centre's_charge": 0.78, "centre's_neighbours": [{"atoms": "Si2–Si10", "group": "SiH(Si)(Si), which leaves", "length_ang": 2.346, "bond_order": 0.96, "charge": -0.01}, {"atoms": "Si2–F1", "group": "F", "length_ang": 1.648, "bond_order": 0.6, "charge": -0.59, "hydrogen_bonds_accepted": 0, "angle_from_the_leaving_atom": 109}, {"atoms": "Si2–Si3", "group": "SiH(Si)(Si)", "length_ang": 2.346, "bond_order": 0.96, "charge": -0.01, "angle_from_the_leaving_atom": 111}, {"atoms": "Si2–H12", "group": "H", "length_ang": 1.487, "bond_order": 0.92, "charge": -0.13, "angle_from_the_leaving_atom": 111}], "highest_filled_eV": -9.369, "lowest_empty_eV": 0.244}, "etchant_with_its_waters": {"molecules": "F⁻ + 3 H₂O", "highest_filled_eV": -11.043, "imaginary_modes_counted_as_real_per_cm": ["44i"]}}, "mechanism": "associative: the centre takes a new group, and the bond breaks afterwards", "lowest_path_found": [{"point": "the reactants' complex", "molecules": "Si₁₀H₁₅F + F⁻ + 3 H₂O", "free_energy_at_25_C_kJ_per_mol": {"ωB97M-V": 34.4, "PBE0-D3(BJ)": 34.8, "r²SCAN-D4": 32.8, "LC-ωPBE-D3(BJ)": 37.2, "ωB97M-V in C-PCM": 42.8}, "energy_without_thermal_terms_by_ωB97M-V_kJ_per_mol": -26.0, "centre": "Si2", "centre's_charge": 0.76, "centre's_neighbours": [{"atoms": "Si2–Si10", "group": "SiH(Si)(Si), which leaves", "length_ang": 2.345, "bond_order": 0.97, "charge": -0.01}, {"atoms": "Si2–F1", "group": "F", "length_ang": 1.659, "bond_order": 0.58, "charge": -0.57, "hydrogen_bonds_accepted": 2, "angle_from_the_leaving_atom": 109}, {"atoms": "Si2–Si3", "group": "SiH(Si)(Si)", "length_ang": 2.345, "bond_order": 0.97, "charge": -0.0, "angle_from_the_leaving_atom": 112}, {"atoms": "Si2–H16", "group": "H", "length_ang": 1.487, "bond_order": 0.92, "charge": -0.13, "angle_from_the_leaving_atom": 111}]}, {"point": "held point 1", "what": "No lower saddle was found for this part, in which Si2–F12 forms. In its place this is the structure relaxed with Si2–F12 held apart, from which DFT falls to the bonded side when it's let go.", "force_left_on_that_bond_eV_per_ang": 0.08, "free_energy_at_25_C_kJ_per_mol": {"ωB97M-V": 31.8, "PBE0-D3(BJ)": 37.4, "r²SCAN-D4": 32.0, "LC-ωPBE-D3(BJ)": 34.4, "ωB97M-V in C-PCM": 41.0}, "energy_without_thermal_terms_by_ωB97M-V_kJ_per_mol": -30.5, "note": "By ωB97M-V, with the thermal terms, it lies under a neighbouring minimum, and so is no barrier from that side.", "centre": "Si2", "centre's_charge": 0.77, "centre's_neighbours": [{"atoms": "Si2–Si10", "group": "SiH(Si)(Si), which leaves", "length_ang": 2.347, "bond_order": 0.96, "charge": -0.01}, {"atoms": "Si2–F1", "group": "F", "length_ang": 1.654, "bond_order": 0.59, "charge": -0.6, "hydrogen_bonds_accepted": 0, "angle_from_the_leaving_atom": 106}, {"atoms": "Si2–Si3", "group": "SiH(Si)(Si)", "length_ang": 2.346, "bond_order": 0.96, "charge": -0.0, "angle_from_the_leaving_atom": 112}, {"atoms": "Si2–F12", "group": "F", "length_ang": 3.677, "bond_order": 0, "charge": -0.68, "hydrogen_bonds_accepted": 3, "angle_from_the_leaving_atom": 84}, {"atoms": "Si2–H16", "group": "H", "length_ang": 1.484, "bond_order": 0.92, "charge": -0.13, "angle_from_the_leaving_atom": 114}]}, {"point": "intermediate 1", "what": "an adduct", "molecules": "Si₁₀H₁₅F₂⁻ + 3 H₂O", "free_energy_at_25_C_kJ_per_mol": {"ωB97M-V": 0.6, "PBE0-D3(BJ)": 15.9, "r²SCAN-D4": 7.6, "LC-ωPBE-D3(BJ)": 11.1, "ωB97M-V in C-PCM": -2.4}, "energy_without_thermal_terms_by_ωB97M-V_kJ_per_mol": -72.6, "centre": "Si2", "centre's_charge": 0.83, "centre's_neighbours": [{"atoms": "Si2–Si10", "group": "SiH(Si)(Si), which leaves", "length_ang": 2.36, "bond_order": 0.93, "charge": -0.01}, {"atoms": "Si2–F1", "group": "F", "length_ang": 1.831, "bond_order": 0.38, "charge": -0.65, "hydrogen_bonds_accepted": 1, "angle_from_the_leaving_atom": 91}, {"atoms": "Si2–Si3", "group": "SiH(Si)(Si)", "length_ang": 2.354, "bond_order": 0.94, "charge": 0.01, "angle_from_the_leaving_atom": 112}, {"atoms": "Si2–F12", "group": "F", "length_ang": 1.809, "bond_order": 0.39, "charge": -0.65, "hydrogen_bonds_accepted": 1, "angle_from_the_leaving_atom": 91}, {"atoms": "Si2–H16", "group": "H", "length_ang": 1.485, "bond_order": 0.91, "charge": -0.16, "angle_from_the_leaving_atom": 125}]}, {"point": "held point 2", "what": "No lower saddle was found for this part, in which Si2–Si10 breaks. In its place this is the structure relaxed with Si2–Si10 held apart, from which DFT falls to the bonded side when it's let go.", "force_left_on_that_bond_eV_per_ang": 0.14, "free_energy_at_25_C_kJ_per_mol": {"ωB97M-V": 37.6, "PBE0-D3(BJ)": 57.2, "r²SCAN-D4": 47.9, "LC-ωPBE-D3(BJ)": 72.6, "ωB97M-V in C-PCM": 33.5}, "energy_without_thermal_terms_by_ωB97M-V_kJ_per_mol": -30.6, "centre": "Si2", "centre's_charge": 1.32, "centre's_neighbours": [{"atoms": "Si2–Si10", "group": "SiH(Si)(Si), which leaves", "length_ang": 3.815, "bond_order": 0.06, "charge": -0.41}, {"atoms": "Si2–F1", "group": "F", "length_ang": 1.638, "bond_order": 0.59, "charge": -0.6, "hydrogen_bonds_accepted": 0, "angle_from_the_leaving_atom": 79}, {"atoms": "Si2–Si3", "group": "SiH(Si)(Si)", "length_ang": 2.345, "bond_order": 0.94, "charge": -0.03, "angle_from_the_leaving_atom": 80}, {"atoms": "Si2–F12", "group": "F", "length_ang": 1.635, "bond_order": 0.6, "charge": -0.59, "hydrogen_bonds_accepted": 0, "angle_from_the_leaving_atom": 174}, {"atoms": "Si2–H16", "group": "H", "length_ang": 1.466, "bond_order": 0.88, "charge": -0.17, "angle_from_the_leaving_atom": 68}]}, {"point": "intermediate 2", "what": "an intermediate with the bond broken and a new group on the centre", "molecules": "Si₁₀H₁₅F₂⁻ + 3 H₂O", "free_energy_at_25_C_kJ_per_mol": {"ωB97M-V": 35.7, "PBE0-D3(BJ)": 46.6, "r²SCAN-D4": 40.8, "LC-ωPBE-D3(BJ)": 66.9, "ωB97M-V in C-PCM": 33.2}, "energy_without_thermal_terms_by_ωB97M-V_kJ_per_mol": -27.0, "centre": "Si2", "centre's_charge": 1.32, "centre's_neighbours": [{"atoms": "Si2–Si10", "group": "SiH(Si)(Si), which leaves", "length_ang": 3.657, "bond_order": 0.04, "charge": -0.37}, {"atoms": "Si2–F1", "group": "F", "length_ang": 1.636, "bond_order": 0.61, "charge": -0.59, "hydrogen_bonds_accepted": 0, "angle_from_the_leaving_atom": 164}, {"atoms": "Si2–Si3", "group": "SiH(Si)(Si)", "length_ang": 2.34, "bond_order": 0.94, "charge": -0.03, "angle_from_the_leaving_atom": 88}, {"atoms": "Si2–F12", "group": "F", "length_ang": 1.632, "bond_order": 0.61, "charge": -0.57, "hydrogen_bonds_accepted": 1, "angle_from_the_leaving_atom": 79}, {"atoms": "Si2–H16", "group": "H", "length_ang": 1.473, "bond_order": 0.88, "charge": -0.18, "angle_from_the_leaving_atom": 62}]}, {"point": "saddle 1", "what": "Between the two ends of its descents, Si2–O14 forms.", "unstable_mode_per_cm": "53i", "that_mode_mostly_changes": ["Si2–O14"], "free_energy_at_25_C_kJ_per_mol": {"ωB97M-V": 43.9, "PBE0-D3(BJ)": 61.1, "r²SCAN-D4": 50.1, "LC-ωPBE-D3(BJ)": 78.9, "ωB97M-V in C-PCM": 35.1}, "energy_without_thermal_terms_by_ωB97M-V_kJ_per_mol": -24.5, "centre": "Si2", "centre's_charge": 1.34, "centre's_neighbours": [{"atoms": "Si2–Si10", "group": "SiH(Si)(Si), which leaves", "length_ang": 5.243, "bond_order": 0, "charge": -0.43}, {"atoms": "Si2–F1", "group": "F", "length_ang": 1.631, "bond_order": 0.61, "charge": -0.59, "hydrogen_bonds_accepted": 0, "angle_from_the_leaving_atom": 109}, {"atoms": "Si2–Si3", "group": "SiH(Si)(Si)", "length_ang": 2.337, "bond_order": 0.94, "charge": -0.04, "angle_from_the_leaving_atom": 61}, {"atoms": "Si2–F12", "group": "F", "length_ang": 1.662, "bond_order": 0.56, "charge": -0.62, "hydrogen_bonds_accepted": 0, "angle_from_the_leaving_atom": 153}, {"atoms": "Si2–O14", "group": "OH₂", "length_ang": 2.393, "bond_order": 0.19, "charge": -0.76, "hydrogen_bonds_accepted": 0, "angle_from_the_leaving_atom": 31}, {"atoms": "Si2–H16", "group": "H", "length_ang": 1.471, "bond_order": 0.88, "charge": -0.19, "angle_from_the_leaving_atom": 78}]}, {"point": "intermediate 3", "what": "an intermediate with the bond broken and a new group on the centre", "molecules": "Si₁₀H₁₇OF₂⁻ + 2 H₂O", "free_energy_at_25_C_kJ_per_mol": {"ωB97M-V": 39.2, "PBE0-D3(BJ)": 54.6, "r²SCAN-D4": 40.9, "LC-ωPBE-D3(BJ)": 70.5, "ωB97M-V in C-PCM": 30.6}, "energy_without_thermal_terms_by_ωB97M-V_kJ_per_mol": -30.9, "centre": "Si2", "centre's_charge": 1.32, "centre's_neighbours": [{"atoms": "Si2–Si10", "group": "SiH(Si)(Si), which leaves", "length_ang": 4.398, "bond_order": 0, "charge": -0.39}, {"atoms": "Si2–F1", "group": "F", "length_ang": 1.664, "bond_order": 0.56, "charge": -0.59, "hydrogen_bonds_accepted": 1, "angle_from_the_leaving_atom": 67}, {"atoms": "Si2–Si3", "group": "SiH(Si)(Si)", "length_ang": 2.353, "bond_order": 0.92, "charge": -0.05, "angle_from_the_leaving_atom": 72}, {"atoms": "Si2–F12", "group": "F", "length_ang": 1.712, "bond_order": 0.49, "charge": -0.65, "hydrogen_bonds_accepted": 0, "angle_from_the_leaving_atom": 140}, {"atoms": "Si2–O14", "group": "OH₂", "length_ang": 1.939, "bond_order": 0.4, "charge": -0.72, "hydrogen_bonds_accepted": 0, "angle_from_the_leaving_atom": 42}, {"atoms": "Si2–H16", "group": "H", "length_ang": 1.478, "bond_order": 0.87, "charge": -0.2, "angle_from_the_leaving_atom": 126}], "imaginary_modes_counted_as_real_per_cm": ["28i"]}, {"point": "saddle 2", "what": "Between the two ends of its descents, H34 moves from O14 to Si10.", "unstable_mode_per_cm": "902i", "that_mode_mostly_changes": ["O14–H34", "Si10–H34"], "free_energy_at_25_C_kJ_per_mol": {"ωB97M-V": 46.9, "PBE0-D3(BJ)": 58.3, "r²SCAN-D4": 37.7, "LC-ωPBE-D3(BJ)": 71.4, "ωB97M-V in C-PCM": 38.0}, "energy_without_thermal_terms_by_ωB97M-V_kJ_per_mol": -14.5, "centre": "Si2", "centre's_charge": 1.33, "centre's_neighbours": [{"atoms": "Si2–Si10", "group": "SiH(Si)(Si), which leaves", "length_ang": 4.262, "bond_order": 0, "charge": -0.22}, {"atoms": "Si2–F1", "group": "F", "length_ang": 1.676, "bond_order": 0.55, "charge": -0.59, "hydrogen_bonds_accepted": 1, "angle_from_the_leaving_atom": 67}, {"atoms": "Si2–Si3", "group": "SiH(Si)(Si)", "length_ang": 2.359, "bond_order": 0.9, "charge": -0.05, "angle_from_the_leaving_atom": 77}, {"atoms": "Si2–F12", "group": "F", "length_ang": 1.739, "bond_order": 0.46, "charge": -0.67, "hydrogen_bonds_accepted": 0, "angle_from_the_leaving_atom": 140}, {"atoms": "Si2–O14", "group": "OH₂", "length_ang": 1.831, "bond_order": 0.49, "charge": -0.8, "hydrogen_bonds_accepted": 0, "angle_from_the_leaving_atom": 40}, {"atoms": "Si2–H16", "group": "H", "length_ang": 1.484, "bond_order": 0.86, "charge": -0.21, "angle_from_the_leaving_atom": 128}], "other_changing_bonds": [{"atoms": "Si10–H34", "length_ang": 1.855, "bond_order": 0.52}, {"atoms": "O14–H34", "length_ang": 1.243, "bond_order": 0.39}]}, {"point": "the products' complex", "molecules": "Si₁₀H₁₇OF₂⁻ + 2 H₂O", "free_energy_at_25_C_kJ_per_mol": {"ωB97M-V": -83.3, "PBE0-D3(BJ)": -46.4, "r²SCAN-D4": -70.1, "LC-ωPBE-D3(BJ)": -56.9, "ωB97M-V in C-PCM": -87.5}, "energy_without_thermal_terms_by_ωB97M-V_kJ_per_mol": -154.5, "centre": "Si2", "centre's_charge": 1.34, "centre's_neighbours": [{"atoms": "Si2–Si10", "group": "SiH₂(Si)(Si), which leaves", "length_ang": 4.645, "bond_order": 0, "charge": 0.23}, {"atoms": "Si2–F1", "group": "F", "length_ang": 1.775, "bond_order": 0.42, "charge": -0.64, "hydrogen_bonds_accepted": 0}, {"atoms": "Si2–Si3", "group": "SiH(Si)(Si)", "length_ang": 2.347, "bond_order": 0.88, "charge": -0.05}, {"atoms": "Si2–F12", "group": "F", "length_ang": 1.754, "bond_order": 0.45, "charge": -0.64, "hydrogen_bonds_accepted": 1}, {"atoms": "Si2–O14", "group": "OH", "length_ang": 1.698, "bond_order": 0.68, "charge": -0.87, "hydrogen_bonds_accepted": 1}, {"atoms": "Si2–H16", "group": "H", "length_ang": 1.485, "bond_order": 0.85, "charge": -0.22}]}], "barrier": {"at_25_C_kJ_per_mol": {"ωB97M-V": 46.9, "PBE0-D3(BJ)": 61.1, "r²SCAN-D4": 50.1, "LC-ωPBE-D3(BJ)": 78.9, "ωB97M-V in C-PCM": 42.8}, "range_over_the_methods_kJ_per_mol": 36.1, "that_range_as_percent_of_ωB97M-V's_barrier": 77, "by_ωB97M-V_it_runs": "from the separate reactants to saddle 2", "its_parts_by_ωB97M-V_kJ_per_mol": {"energy_in_a_vacuum": -128.5, "the_continuum": 114.0, "zero_point_energy": -0.4, "thermal_enthalpy": -3.6, "minus_T_times_entropy": 65.4}, "the_same_rise_by_the_structures'_B3LYP-D4_kJ_per_mol": 76.9}, "rates": [{"celsius": 25, "barrier_by_ωB97M-V_kJ_per_mol": 46.9, "log10_of_the_rate_per_second_with_1_mol_per_L_of_etchant": {"ωB97M-V": 4.6, "PBE0-D3(BJ)": 2.1, "r²SCAN-D4": 4.0, "LC-ωPBE-D3(BJ)": -1.0, "ωB97M-V in C-PCM": 5.3}, "log10_of_the_dilute_rate_constant_from_the_separate_reactants_by_ωB97M-V_L_per_mol_s": 4.6}, {"celsius": 80, "barrier_by_ωB97M-V_kJ_per_mol": 58.7, "log10_of_the_rate_per_second_with_1_mol_per_L_of_etchant": {"ωB97M-V": 4.2, "PBE0-D3(BJ)": 2.2, "r²SCAN-D4": 3.8, "LC-ωPBE-D3(BJ)": -0.4, "ωB97M-V in C-PCM": 5.1}}], "net_reaction": {"about": "That bond's reaction with the neutral reagent, between separate molecules in the continuum with no explicit water, each at 1 mol/L but for water, which is pure. Against eight measured equilibria, ωB97M-V's net reactions are 28 kJ/mol (109%) too favourable for the four in which HF replaces a borate's OH, and 6 (47%) off on average for the rest. Against the NBS tables (Wagman et al., J. Phys. Chem. Ref. Data 11, Suppl. 2, 1982), ωB97M-V in SMD hydrates a lone HF 14 kJ/mol (43%) too weakly, and a water 4 kJ/mol (16%) too strongly, which by itself makes the side with HF too high.", "smiles": "F + F[SiH]1[SiH]2[SiH2][SiH]3[SiH2][SiH]([SiH2]2)[SiH2][SiH]1[SiH2]3 >> F[SiH](F)[SiH]1[SiH2][SiH]2[SiH2][SiH2][SiH2][SiH]([SiH2]2)[SiH2]1", "free_energy_at_25_C_kJ_per_mol": {"ωB97M-V": -91.9, "PBE0-D3(BJ)": -68.1, "r²SCAN-D4": -86.3, "LC-ωPBE-D3(BJ)": -74.9, "CCSD(T)": -82.5, "ωB97M-V in C-PCM": -90.4}, "energy_without_thermal_terms_by_ωB97M-V_kJ_per_mol": -123.2}, "other_saddles_or_held_points": {"about": "These are the structures' own B3LYP-D4 energies, with no thermal terms, above the reactants' complex. None is on the paths above.", "list": [{"between": ["intermediate 3", "intermediate 1"], "is_a_saddle": true, "energy_kJ_per_mol": 50.2, "changing_bonds_ang": ["Si–O 3.10"]}, {"between": ["intermediate 3", "an adduct"], "is_a_saddle": false, "energy_kJ_per_mol": 53.1, "changing_bonds_ang": ["Si–Si 3.82"]}, {"between": ["the products' complex", "intermediate 1"], "is_a_saddle": true, "energy_kJ_per_mol": 70.8, "changing_bonds_ang": ["Si–H 1.92", "O–H 1.35", "O–H 1.18", "O–H 1.10"]}]}, "starts_in_the_search": 9555, "doubts": ["Some of these results are doubtful; see the notes after them."], "series": ["A bond on an edge of a ten-atom cage cut from silicon and capped with H, as on a (100) face, in which what changes is the centre's groups", "SiHF–Si on an edge of a ten-atom cage cut from silicon and capped with H, as on a (100) face with each etchant"], "structures_ang": {"the separate cluster": ["F -0.754 -3.280 1.879", "Si 0.058 -1.846 1.924", "Si 1.551 -1.776 0.116", "Si 2.694 0.276 0.204", "Si 1.166 2.051 0.071", "Si -0.038 1.891 -1.937", "Si -1.201 -0.147 -2.011", "Si 0.331 -1.922 -1.885", "Si -2.692 -0.261 -0.201", "Si -1.504 -0.098 1.818", "Si -0.322 1.932 1.881", "H 0.779 -1.851 3.225", "H 2.516 -2.908 0.225", "H 3.473 0.363 1.470", "H 3.652 0.344 -0.934", "H 1.904 3.347 0.119", "H -1.000 3.023 -2.037", "H 0.899 1.978 -3.092", "H -1.965 -0.242 -3.289", "H -0.391 -3.223 -1.938", "H 1.267 -1.865 -3.041", "H -3.677 0.852 -0.287", "H -3.442 -1.546 -0.240", "H -2.432 -0.191 2.981", "H -1.295 3.058 1.814", "H 0.423 2.041 3.166"], "the reactants' complex": ["F 1.841 1.877 -1.365", "Si 1.858 1.315 0.195", "Si -0.131 1.951 1.260", "Si 0.036 1.220 3.489", "Si 0.300 -1.110 3.553", "Si -1.539 -2.133 2.513", "Si -1.694 -1.421 0.281", "Si -1.978 0.909 0.252", "Si 0.269 -2.037 -0.848", "Si 2.123 -1.015 0.166", "Si 2.261 -1.703 2.410", "F -0.684 0.987 -4.317", "O -2.582 -0.604 -3.589", "O 1.814 0.346 -3.953", "O -0.375 3.169 -2.925", "H 3.034 1.983 0.813", "H -0.265 3.435 1.213", "H -1.203 1.611 4.217", "H 1.192 1.885 4.151", "H 0.397 -1.560 4.972", "H -1.381 -3.613 2.562", "H -2.788 -1.779 3.243", "H -2.869 -2.070 -0.369", "H -2.154 1.395 -1.142", "H -3.201 1.265 1.024", "H 0.193 -1.659 -2.282", "H 0.439 -3.515 -0.765", "H 3.382 -1.358 -0.556", "H 2.443 -3.180 2.450", "H 3.443 -1.072 3.058", "H -1.849 0.024 -3.852", "H -3.036 -0.160 -2.859", "H 0.854 0.566 -4.105", "H 2.021 0.779 -3.111", "H 0.347 2.932 -2.323", "H -0.520 2.341 -3.461"], "held point 1": ["F -0.521 3.507 0.965", "Si -0.441 2.175 -0.012", "Si -1.938 0.617 0.904", "Si -1.382 0.483 3.185", "Si 0.833 -0.259 3.423", "Si 1.060 -2.371 2.421", "Si 0.528 -2.230 0.136", "Si -1.709 -1.540 0.009", "Si 2.062 -0.737 -0.819", "Si 1.774 1.408 0.090", "Si 2.290 1.258 2.379", "F -0.634 0.085 -3.031", "O -0.326 -2.399 -3.650", "O -3.021 1.042 -2.818", "O 1.049 1.930 -3.680", "H -0.839 2.679 -1.349", "H -3.337 1.111 0.755", "H -2.303 -0.464 3.872", "H -1.537 1.817 3.829", "H 1.171 -0.352 4.874", "H 2.459 -2.854 2.592", "H 0.156 -3.342 3.098", "H 0.676 -3.578 -0.485", "H -2.271 -1.649 -1.358", "H -2.500 -2.446 0.892", "H 3.423 -1.186 -0.402", "H 2.030 -0.734 -2.300", "H 2.682 2.390 -0.568", "H 2.170 2.596 3.023", "H 3.697 0.796 2.547", "H -0.976 -2.891 -3.130", "H -0.456 -1.443 -3.383", "H -2.916 1.943 -2.484", "H -2.089 0.683 -2.879", "H 0.737 2.733 -3.241", "H 0.398 1.221 -3.407"], "intermediate 1": ["F 1.965 1.340 -0.354", "Si 0.389 1.459 0.571", "Si 1.206 0.020 2.246", "Si 2.687 -1.521 1.281", "Si 1.605 -2.688 -0.446", "Si -0.197 -3.862 0.497", "Si -1.708 -2.356 1.477", "Si -0.581 -1.184 3.172", "Si -2.509 -0.925 -0.204", "Si -0.730 0.282 -1.141", "Si 0.753 -1.259 -2.104", "F -1.168 1.727 1.452", "O -0.737 4.237 -2.125", "O 1.637 2.856 -2.551", "O -2.590 3.528 -0.124", "H 0.599 2.929 0.596", "H 1.913 0.758 3.338", "H 3.144 -2.522 2.290", "H 3.909 -0.848 0.758", "H 2.552 -3.668 -1.061", "H -0.889 -4.662 -0.554", "H 0.304 -4.820 1.525", "H -2.844 -3.125 2.069", "H -0.091 -2.179 4.172", "H -1.529 -0.283 3.886", "H -3.183 -1.768 -1.236", "H -3.548 -0.015 0.356", "H -1.268 1.164 -2.219", "H 0.059 -2.107 -3.117", "H 1.870 -0.572 -2.811", "H -0.453 5.153 -1.991", "H 0.101 3.731 -2.256", "H 1.843 2.277 -1.781", "H 1.543 2.248 -3.300", "H -1.910 3.745 -0.798", "H -2.146 2.908 0.488"], "held point 2": ["F 1.834 -1.796 -2.717", "Si 1.701 -2.344 -1.179", "Si 2.144 -0.518 0.224", "Si 0.658 0.226 1.888", "Si -0.888 1.903 1.322", "Si 0.212 3.557 0.075", "Si 1.037 2.556 -1.880", "Si 2.845 1.255 -1.154", "Si -0.631 1.272 -2.929", "Si -1.561 -0.399 -1.545", "Si -2.610 1.055 -0.027", "F 3.015 -3.314 -1.102", "O 1.197 -3.551 1.300", "O -2.862 -1.688 2.844", "O -1.434 -2.955 0.794", "H 0.526 -3.221 -1.213", "H 3.357 -0.983 0.969", "H 1.575 0.800 2.922", "H -0.018 -0.930 2.533", "H -1.359 2.488 2.616", "H -0.756 4.643 -0.255", "H 1.324 4.186 0.846", "H 1.570 3.619 -2.787", "H 3.630 0.711 -2.299", "H 3.775 2.113 -0.363", "H -1.581 2.285 -3.500", "H 0.033 0.681 -4.136", "H -2.751 -0.708 -2.447", "H -3.403 2.239 -0.500", "H -3.557 0.333 0.886", "H 0.231 -3.345 1.238", "H 1.482 -3.175 2.146", "H -3.259 -0.929 2.384", "H -2.192 -1.289 3.422", "H -1.932 -2.520 1.523", "H -1.350 -2.256 0.104"], "intermediate 2": ["F -0.181 2.575 3.395", "Si 0.032 1.525 2.158", "Si -0.970 2.499 0.281", "Si 0.367 2.423 -1.653", "Si 0.018 0.591 -3.084", "Si -2.273 0.131 -3.271", "Si -3.108 -0.456 -1.159", "Si -3.106 1.533 0.080", "Si -1.752 -2.061 -0.107", "Si 0.523 -1.502 0.165", "Si 1.066 -1.271 -2.121", "F 1.661 1.473 2.082", "O 3.793 -1.991 1.082", "O 3.465 -0.470 3.376", "O 1.262 -2.277 3.527", "H -0.454 0.245 2.702", "H -1.161 3.932 0.662", "H 0.095 3.692 -2.389", "H 1.795 2.470 -1.226", "H 0.549 0.987 -4.427", "H -3.022 1.303 -3.811", "H -2.464 -0.990 -4.236", "H -4.537 -0.880 -1.296", "H -3.643 1.321 1.455", "H -3.984 2.541 -0.581", "H -1.896 -3.331 -0.886", "H -2.421 -2.341 1.204", "H 0.294 -0.005 0.372", "H 2.538 -1.089 -2.331", "H 0.710 -2.480 -2.928", "H 2.834 -2.003 0.850", "H 4.221 -1.568 0.321", "H 2.982 0.312 3.064", "H 3.697 -0.953 2.547", "H 1.060 -2.235 2.567", "H 2.014 -1.651 3.617"], "saddle 1": ["F 2.688 3.469 0.469", "Si 2.786 1.873 0.790", "Si 1.050 0.897 2.013", "Si 1.197 -1.410 1.538", "Si -0.829 -2.597 1.422", "Si -2.492 -1.406 2.565", "Si -2.861 0.624 1.451", "Si -1.010 2.021 1.817", "Si -3.077 0.301 -0.864", "Si -1.085 -0.582 -1.757", "Si -1.356 -2.742 -0.861", "F 3.975 1.958 1.948", "O 2.818 1.690 -3.232", "O 1.201 1.868 -1.004", "O 2.226 -0.948 -2.752", "H 3.528 1.164 -0.264", "H 1.442 1.015 3.450", "H 1.958 -1.589 0.271", "H 2.055 -1.971 2.624", "H -0.624 -3.923 2.081", "H -2.101 -1.166 3.985", "H -3.752 -2.206 2.590", "H -4.056 1.300 2.045", "H -0.931 3.052 0.746", "H -1.183 2.755 3.105", "H -3.389 1.659 -1.415", "H -4.334 -0.489 -1.080", "H -1.598 -0.845 -3.165", "H -2.689 -3.417 -0.986", "H -0.377 -3.720 -1.436", "H 2.408 1.987 -4.059", "H 2.669 0.713 -3.207", "H 1.751 1.914 -1.825", "H 0.599 1.097 -1.169", "H 1.343 -0.800 -2.340", "H 2.049 -1.544 -3.496"], "intermediate 3": ["F 2.945 -0.359 -0.756", "Si 2.786 0.941 0.270", "Si 1.174 0.770 1.975", "Si 0.883 -1.528 2.419", "Si -1.098 -2.458 1.585", "Si -2.830 -1.183 2.520", "Si -2.845 0.910 1.469", "Si -0.815 2.035 1.857", "Si -3.094 0.570 -0.839", "Si -1.019 -0.220 -1.605", "Si -1.168 -2.412 -0.763", "F 3.988 0.298 1.305", "O 2.504 -0.709 -3.524", "O 1.511 1.676 -0.993", "O 2.502 2.039 -3.426", "H 3.608 2.118 -0.080", "H 1.877 1.293 3.188", "H 2.067 -2.266 1.890", "H 0.898 -1.716 3.900", "H -1.184 -3.857 2.111", "H -2.639 -1.058 3.995", "H -4.148 -1.849 2.309", "H -3.930 1.751 2.064", "H -0.657 3.117 0.845", "H -0.923 2.723 3.180", "H -3.434 1.905 -1.427", "H -4.329 -0.258 -1.042", "H -1.363 -0.522 -3.055", "H -2.379 -3.211 -1.145", "H -0.014 -3.258 -1.208", "H 2.582 -0.729 -2.552", "H 1.619 -1.061 -3.707", "H 1.882 1.895 -1.903", "H 0.684 1.089 -1.174", "H 1.872 2.452 -4.036", "H 2.488 1.074 -3.645"], "saddle 2": ["F 2.757 -0.684 -0.673", "Si 2.695 0.836 0.030", "Si 1.196 1.116 1.831", "Si 0.786 -1.002 2.775", "Si -1.133 -2.066 1.952", "Si -2.920 -0.675 2.559", "Si -2.821 1.270 1.256", "Si -0.772 2.389 1.564", "Si -3.064 0.622 -0.984", "Si -1.043 -0.403 -1.598", "Si -1.073 -2.412 -0.371", "F 3.888 0.310 1.181", "O 2.383 -1.474 -3.316", "O 1.472 1.366 -1.225", "O 2.329 1.241 -3.817", "H 3.651 1.830 -0.517", "H 1.962 1.849 2.887", "H 1.983 -1.868 2.578", "H 0.610 -0.850 4.250", "H -1.268 -3.375 2.664", "H -2.843 -0.362 4.016", "H -4.228 -1.354 2.326", "H -3.904 2.207 1.686", "H -0.593 3.366 0.451", "H -0.910 3.204 2.809", "H -3.313 1.855 -1.792", "H -4.311 -0.197 -1.101", "H -1.276 -0.891 -3.012", "H -2.227 -3.312 -0.685", "H 0.149 -3.229 -0.651", "H 2.430 -1.317 -2.353", "H 1.517 -1.883 -3.461", "H 1.825 1.423 -2.152", "H 0.447 0.674 -1.348", "H 2.383 0.255 -3.776", "H 3.237 1.538 -3.980"], "the products' complex": ["F 0.820 -0.929 -0.087", "Si -0.497 -2.000 -0.604", "Si -1.911 -0.594 0.634", "Si -1.175 -0.486 2.858", "Si 0.929 0.521 3.117", "Si 0.863 2.684 2.220", "Si 0.340 2.551 -0.060", "Si -1.771 1.551 -0.302", "Si 2.101 1.480 -1.192", "Si 3.536 0.180 0.139", "Si 2.700 -0.690 2.155", "F -1.807 -3.048 -1.119", "O -4.004 -2.016 -2.452", "O -0.185 -1.621 -2.229", "O -2.069 -0.681 -3.988", "H 0.223 -3.164 -0.028", "H -3.351 -0.992 0.656", "H -1.124 -1.857 3.444", "H -2.144 0.290 3.688", "H 1.199 0.627 4.583", "H -0.158 3.504 2.934", "H 2.182 3.354 2.402", "H 0.243 3.941 -0.602", "H -2.122 1.502 -1.751", "H -2.757 2.470 0.342", "H 1.590 0.673 -2.334", "H 2.925 2.562 -1.812", "H 4.730 1.017 0.464", "H 3.820 -0.650 3.145", "H 2.343 -2.125 2.000", "H -3.454 -1.499 -3.081", "H -1.909 -1.120 -4.837", "H -3.328 -2.453 -1.898", "H 0.552 -0.998 -2.330", "H -1.370 -1.033 -3.384", "H 4.039 -0.951 -0.692"]}, "notes_on_the_results": {"doubts": ["The structures' own method gives a barrier 30 kJ/mol higher, so ωB97M-V's own saddle may lie elsewhere."]}, "run_times": ["search by a learned potential (OrbMol-v2) plus a model of solvation (36 atoms): 1,139 s on 32 vCPUs (AMD EPYC).", "convergence of saddles, with the descents to their ends, by B3LYP-D4 in C-PCM water, in PySCF, 8 runs (36 atoms): 1,030 to 4,906 s each on 16 vCPUs (AMD EPYC, Intel Xeon).", "relaxation of the lowest candidates by B3LYP-D4 in C-PCM water, in PySCF, 7 runs (26 to 36 atoms): 101 to 1,357 s each on 16 vCPUs (AMD EPYC, Intel Xeon).", "vibrations by B3LYP-D4 in C-PCM water, in PySCF, 20 runs (26 to 36 atoms): 831 to 1,895 s each on 32 vCPUs (AMD EPYC, Intel Xeon).", "search by a learned potential (OrbMol-v2) plus a model of solvation, 3 runs (10 to 28 atoms): 46 to 379 s each on 16 vCPUs (AMD EPYC, Intel Xeon).", "relaxation of the lowest candidates by B3LYP-D4 in C-PCM water, in PySCF, 2 runs (2 to 10 atoms): 12 to 149 s each on 4 vCPUs (AMD EPYC, Intel Xeon).", "vibrations by B3LYP-D4 in C-PCM water, in PySCF, 2 runs (2 to 10 atoms): 7 to 75 s each on 4 vCPUs (AMD EPYC, Intel Xeon).", "search by a learned potential (OrbMol-v2) plus a model of solvation (2 atoms): 11 s on 4 vCPUs (AMD EPYC).", "def2-TZVPD single points in PySCF, in four functionals in SMD water, and in ωB97M-V also in C-PCM and a vacuum, 11 runs (26 to 36 atoms): 558 to 2,042 s each on 8 vCPUs (AMD EPYC, Intel Xeon).", "def2-TZVPD single points in PySCF, in four functionals in SMD water, and in ωB97M-V also in C-PCM and a vacuum, 2 runs (2 to 10 atoms): 11 to 136 s each on 4 vCPUs (AMD EPYC, Intel Xeon)."]}